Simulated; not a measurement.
{"formula": "CuAlSe2", "space_group": "P-4m2", "property": "Raman spectrum", "method": {"name": "harmonic modes at Γ, from force constants by displacements in r²SCAN+rVV10, and Born charges and Raman tensors by perturbation theory in r²SCAN, with Placzek's formula for a powder's areas at 532 nm and 300 K, off resonance", "program": "The DFT code, with our own scripts for the modes, their symmetries and their areas", "known_error": "In our tests on 40 insulators, half of 110 measured Raman lines were met within 1.4%, and nine in ten within 7%; the line of largest area was the one that is measured strongest in 8 of 10 crystals (whose spectra we took from memory), and no efficiency was set against a measured one."}, "notes": ["Strongest means of largest area. Widths aren't calculated, and a narrow line may stand taller.", "Only a few kinds of bond are examined in naming a mode's motion, so it may also stretch others.", "The remaining notes are on the crystal's structure and ground state.", "r²SCAN+rVV10 puts Cu's and Ag's filled d levels too high, so such a compound's gap is typically 0.6 to 1.1 eV too narrow, and can close."], "caution": "Some of these results are doubtful; see the notes after them.", "structure": {"cell": {"a": 3.868, "c": 5.691}, "sites": [["Cu", "1a", 0, 0, 0], ["Al", "1b", 0.5, 0.5, 0], ["Se", "2g", 0, 0.5, 0.2667]], "relaxed_in": "r²SCAN+rVV10", "starting_structure": "a calculated one from the Alexandria database"}, "values": {"lines_allowed_by_symmetry": 6, "strongest_line_cm-1": 205, "strongest_line_percent_of_area": 88, "strongest_line_efficiency_1e-9_per_cm_per_sr": 2800, "total_efficiency_1e-9_per_cm_per_sr": 3200, "lines": [{"frequency_cm-1": 50, "symmetry": "E", "area_percent_of_strongest": null, "kinetic_energy_and_motion": "Se 61%, Cu 33%"}, {"frequency_cm-1": 150, "symmetry": "B2", "area_percent_of_strongest": "<1", "kinetic_energy_and_motion": "Cu 73%, Se 16%; stretches Cu–Se"}, {"frequency_cm-1": 168, "symmetry": "E", "area_percent_of_strongest": 9, "kinetic_energy_and_motion": "Se 58%, Cu 40%; stretches Cu–Se"}, {"frequency_cm-1": 205, "symmetry": "A1", "area_percent_of_strongest": 100, "kinetic_energy_and_motion": "Se 100%"}, {"frequency_cm-1": 295, "symmetry": "E", "area_percent_of_strongest": 2, "kinetic_energy_and_motion": "Al 81%, Se 17%; stretches Al–Se"}, {"frequency_cm-1": 377, "symmetry": "B2", "area_percent_of_strongest": 2, "kinetic_energy_and_motion": "Al 78%, Se 20%; stretches Al–Se"}], "optical_modes_by_where_symmetry_allows_them": {"Raman": "A1", "Raman and infrared": "2B2 + 3E"}, "mean_electronic_permittivity": 6.11}, "measured": ["Measured on CuAlSe2 (I-42d): electronic permittivity 6.3 (298 K, from refractive index squared).", "Measured on CuAlSe2 (chalcopyrite, I-42d): electronic permittivity 6.3 (from refractive index squared)."], "ground_state": {"method": "r²SCAN+rVV10", "program": "dft", "energy_above_hull_meV_per_atom": 100, "magnetic_order": "none"}, "notes_on_the_results": {"notes": ["Its lines under 50 cm⁻¹ aren't counted among the strongest, in the shares or in the efficiencies. They lie close to the laser's own line, and their areas go nearly as the inverse square of an unsure frequency. As calculated, and in percent of the strongest line above 50 cm⁻¹, the area is 178 at 50 cm⁻¹.", "In the vibration at 205 cm⁻¹, with the largest move of an atom taken as 0.1 Å, the first-order changes of length include +0.06 Å for Al–Se (2.46 Å long) and +0.06 Å for Cu–Se (2.46 Å long).", "With a least direct gap of only 1.53 eV in r²SCAN+rVV10, the Raman strengths are rough, and in our test a gap of 1.2 eV gave ZnO the wrong strongest line. They grow fast as a gap narrows, so any error in the gap shows in them, and a laser of 2.33 eV that is near the real gap, or above it, gives other strengths, by resonance.", "Polar modes are given at their transverse frequencies, with only the Raman area that is scattered within about 15 cm⁻¹ of those. Their longitudinal and oblique waves scatter at other frequencies, up to 388 cm⁻¹, and are left out of the lines, the total and the shares.", "A separate calculation of its harmonic spectrum, by frozen waves, found no imaginary mode at its own wavevectors.", "The remaining notes are on the crystal's structure and ground state.", "The crystal lies 100 meV per atom above another structure of this formula, a measured one (COD 1542202) in space group I-42d."]}, "run_times": {"this_property": ["r²SCAN+rVV10 finite-difference Γ-point phonons with their ground state (4 atoms, 245 k-points): 12 s on 16 vCPUs (AMD EPYC).", "r²SCAN DFPT permittivity and Born charges with their ground state (4 atoms, 245 k-points, 700-point k-mesh for the density and further k-points of its own for the field's response): 35 s on 4 vCPUs (AMD EPYC).", "r²SCAN DFPT Raman tensors and χ⁽²⁾ with their ground state (4 atoms, 144 k-points, 1,152-point k-mesh for the density and further k-points of its own for the field's response): 2.7 min on 16 vCPUs (Intel Xeon).", "Together these used 49 vCPU-minutes."]}}